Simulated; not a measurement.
{"formula": "Gd3BiO7", "space_group": "P-1", "property": "surface energy and band edges", "of": {"face": "(0 0 1)", "termination": "half a plane of Bi, with 2 O at 0.32 Å beneath it as cut"}, "method": {"name": "r²SCAN on a slab, with HSE06 for the band edges that are marked so", "program": "dft", "known_error": "Magnets with a gap are untested, and on ten faces of other crystals ionisation energies were on average 0.8 eV too low in r²SCAN and 0.4 eV off in HSE06, and up to 1.7 and 1.1 too low."}, "notes": ["The slab was started in the crystal's magnetic order, and no other was tried at the face.", "The band edges are the crystal's own, and leave out the face's states in the gap.", "The moments are sizes, for each element's outermost atoms, however deep those lie. Each is within a sphere whose radius is about 0.4 of its atom's shortest bond, so a change in that bond at the face changes the value by that alone.", "The cut leaves half of one plane on each side, and a face that ends in a whole plane can have very different values.", "The cut breaks 14.1 Gd–O (2.33 to 2.44 Å) and 7.0 Bi–O (2.06 to 2.14 Å) bonds per nm², for the two new faces together.", "The slab's atoms weren't shaken in DFT, so any distortion that orders the orbitals at the face may have been missed. In our tests with a U on six faces whose ions have a choice of orbitals, shaking lowered two surface energies, by 12 and 23%.", "The slab is bare and stoichiometric. A learned potential (PET-OMat, with Tb for Gd) chose its cut and starting positions, from which r²SCAN relaxed it, with its middle held. A reconstruction may have been missed.", "The remaining notes are on the crystal's structure and ground state.", "The gap in r²SCAN is typically 20 to 30% too narrow, by our tests.", "r²SCAN can choose the wrong magnetic order, or give one to a crystal that really has none."], "caution": "Some of these results are doubtful; see the notes after them.", "values": {"surface_energy_J_per_m2": 1.24, "ionisation_energy_eV": 5.4, "electron_affinity_eV": 3.53, "ionisation_energy_hse06_eV": 6.15, "electron_affinity_hse06_eV": 3.28, "gap_at_face_eV": 1.64, "filled_surface_states_above_valence_top_eV": 0.23, "tensile_surface_stress_averaged_over_directions_N_per_m": -0.7, "outer_atoms_move_out_from_slab_middle_A": {"Bi": 0.09}, "moment_within_spheres_of_topmost_atoms_μB": {"Gd": 6.78}, "their_moment_within_spheres_in_the_crystal_μB": {"Gd": 6.87}}, "structure": {"cell": {"a": 6.574, "b": 6.568, "c": 7.737, "alpha": 73.08, "beta": 89.76, "gamma": 81.45}, "sites": [["Gd", "2i", 0.2626, 0.4791, 0.3855], ["Gd", "2i", 0.269, 0.4638, 0.8825], ["Gd", "2i", 0.4616, 0.9953, 0.252], ["Bi", "1a", 0, 0, 0], ["Bi", "1b", 0, 0, 0.5], ["O", "2i", 0.0691, 0.6571, 0.619], ["O", "2i", 0.0745, 0.6729, 0.0391], ["O", "2i", 0.1161, 0.9063, 0.2742], ["O", "2i", 0.294, 0.0714, 0.514], ["O", "2i", 0.2974, 0.0744, 0.9522], ["O", "2i", 0.4427, 0.3541, 0.1672], ["O", "2i", 0.4532, 0.3631, 0.6545]], "relaxed_in": "r²SCAN", "starting_structure": "a guess, made by putting other elements into another crystal's structure, and relaxing or resizing it with learned potentials", "slab": {"atoms": 132, "thickness_A": 22.2, "surface_cell": {"a": 8.57, "b": 9.96, "gamma": 89.9}}}, "ground_state": {"method": "r²SCAN", "program": "dft", "energy_above_hull_meV_per_atom": 0, "magnetic_order": "antiferromagnetic", "kind_of_order_is_decided_in_this_method": false}, "notes_on_the_results": {"notes": ["Those differ slightly, which adds to the error of any difference between the runs, and can by itself fail a check.", "Relaxing forms new O–O bonds of 1.47 Å.", "It moves O atoms by up to 1.9 Å, so the values are of a face that has rearranged, and may no longer end as it was cut.", "The values leave out spin–orbit coupling, which takes the crystal's gap from 1.87 to 1.88 eV, and can move both band edges.", "The remaining notes are on the crystal's structure and ground state.", "An estimate puts this formula's other structure higher. It rests on a stored DFT result in the DFT code's r²SCAN+rVV10, shifted by a fit to the scale of the DFT code's r²SCAN. Only the shift depends on a structure that a learned potential relaxed.", "The magnetic order is undecided, since the lowest states are too close to rank with confidence."]}, "run_times": {"this_property": ["The learned potential PET-OMat, first guess at the structure, which DFT may not use (22 atoms): 9 s on 4 vCPUs (AMD EPYC).", "The learned potential PET-OMat, screening and relaxations of candidate slabs, 4 runs: from 2.8 min (at most 96 atoms, 1 face) to 9.5 min (at most 96 atoms, 15 faces) on 16 vCPUs, summing to 21 min.", "r²SCAN relaxation in a fixed cell, 6 runs (spin-polarised, cell with vacuum): from 1.8 min (44 atoms, 9 k-points, 6 steps) to 7.3 min (132 atoms, 4 k-points, 10 steps) on 16 vCPUs (AMD EPYC), summing to 30 min.", "r²SCAN single point, 17 runs (spin-polarised): from 26 s (22 atoms, 48 k-points) to 7.6 min (66 atoms, 16 k-points, cell with vacuum) on 16 vCPUs (AMD EPYC), summing to 44 min.", "r²SCAN single point (66 atoms, 81 k-points, spin-polarised, cell with vacuum): 16 min on 32 vCPUs (AMD EPYC).", "r²SCAN single point with band energies, 4 runs (spin-polarised): from 16 s (22 atoms, 24 k-points, bands at 1 k-point) to 13 min (132 atoms, 9 k-points, bands at 17 k-points, cell with vacuum) on 16 vCPUs (AMD EPYC), summing to 32 min.", "HSE06 single point with band energies (22 atoms, 24 k-points, bands at 1 k-point, spin-polarised): 74 s on 16 vCPUs (AMD EPYC).", "HSE06 single point (88 atoms, 2 k-points, spin-polarised, cell with vacuum): 73 min on 32 vCPUs (AMD EPYC).", "HSE06 single point (44 atoms, 9 k-points, spin-polarised, cell with vacuum): 81 min on 16 vCPUs (AMD EPYC).", "HSE06 single point (88 atoms, 4 k-points, spin-polarised, cell with vacuum): 9.7 min on 16 vCPUs (AMD EPYC).", "Together these used 106 vCPU-hours.", "These runs were for 4 cuts of its faces together."]}}